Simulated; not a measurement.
{"formula": "ErFe3(BO3)4", "space_group": "R32", "property": "infrared spectrum", "method": {"name": "r²SCAN+U (U = 2.5 eV on Fe), from the harmonic vibrations at Γ and the Born charges, with those charges from Berry phases, and with the electronic permittivity in HSE06", "program": "our DFT code", "known_error": "In our tests of r²SCAN on 200 measured infrared and Raman lines of 41 crystals, half of the frequencies were within 1.6% and nine in ten within 7%, soft ones worst, but no intensity was compared with a measurement; none of those tests used our PAW files with 4f in the core or was on a magnet."}, "notes": ["In our tests HSE06's electronic permittivity was 5% below the measured one in MnO, and 7 to 25% below PBEsol+U's in four oxides.", "By symmetry, the optical modes are 7A1, seen in Raman spectra alone; 12A2, seen in infrared spectra alone; and 19E, seen in both Raman and infrared spectra.", "Only a few kinds of bond are examined in naming a mode's motion, so it may also stretch others.", "The lines are at their harmonic, transverse frequencies. Stability away from Γ wasn't calculated. Intensities are areas, averaged over directions and for a mole of the formula as it's written. A relative one has the largest as 100, and is null where symmetry forbids the line. Brackets give the direction of the field that is absorbed. Only the main shares of the kinetic energy are given.", "The remaining notes are on the crystal's structure and ground state.", "Er is calculated as trivalent, with its 4f electrons held in the core, so their moment and levels are left out. Its PAW file is pslibrary's, regenerated with an added f projector that was set by agreement with VASP.", "In our tests on oxides, the gap in r²SCAN with a U missed measured ones by 0.5 eV on average, and was about as often too wide as too narrow.", "r²SCAN+U can choose the wrong magnetic order, or give one to a crystal that really has none."], "structure": {"cell": {"a": 9.535, "c": 7.555}, "sites": [["Er", "3a", 0, 0, 0], ["Fe", "9d", 0.4525, 0, 0], ["B", "3b", 0, 0, 0.5], ["B", "9e", 0.5492, 0, 0.5], ["O", "9e", 0.1439, 0, 0.5], ["O", "9e", 0.4058, 0, 0.5], ["O", "18f", 0.0223, 0.8144, 0.1794]], "relaxed_in": "r²SCAN+U (U = 2.5 eV on Fe)", "starting_structure": "a measured one from the Crystallography Open Database"}, "values": {"infrared_active_lines": 31, "strongest_line_cm-1": 1234, "its_intensity_km_per_mol": 9980, "total_intensity_km_per_mol": 21858, "highest_polar_longitudinal_frequency_cm-1": 1428, "lines": [{"frequency_cm-1": 52, "symmetry": "A2 (∥ c)", "relative_intensity": 0, "raman_active": false, "kinetic_energy": "O 46%, Er 39%"}, {"frequency_cm-1": 88, "symmetry": "E (⊥ c)", "relative_intensity": 1, "raman_active": true, "kinetic_energy": "Er 56%, O 23%, Fe 18%"}, {"frequency_cm-1": 158, "symmetry": "A2 (∥ c)", "relative_intensity": 0, "raman_active": false, "kinetic_energy": "O 52%, Fe 43%"}, {"frequency_cm-1": 159, "symmetry": "E (⊥ c)", "relative_intensity": 0, "raman_active": true, "kinetic_energy": "Fe 53%, O 37%"}, {"frequency_cm-1": 180, "symmetry": "A1", "relative_intensity": null, "raman_active": true, "kinetic_energy": "Fe 58%, O 32%"}, {"frequency_cm-1": 181, "symmetry": "A2 (∥ c)", "relative_intensity": 0, "raman_active": false, "kinetic_energy": "O 54%, Er 24%, Fe 21%"}, {"frequency_cm-1": 198, "symmetry": "E (⊥ c)", "relative_intensity": 0, "raman_active": true, "kinetic_energy": "O 76%"}, {"frequency_cm-1": 206, "symmetry": "A2 (∥ c)", "relative_intensity": 1, "raman_active": false, "kinetic_energy": "O 74%, Fe 19%"}, {"frequency_cm-1": 227, "symmetry": "E (⊥ c)", "relative_intensity": 1, "raman_active": true, "kinetic_energy": "O 55%, Fe 36%"}, {"frequency_cm-1": 245, "symmetry": "A2 (∥ c)", "relative_intensity": 3, "raman_active": false, "kinetic_energy": "O 68%, Fe 24%"}, {"frequency_cm-1": 268, "symmetry": "E (⊥ c)", "relative_intensity": 0, "raman_active": true, "kinetic_energy": "Fe 50%, O 43%"}, {"frequency_cm-1": 272, "symmetry": "E (⊥ c)", "relative_intensity": 11, "raman_active": true, "kinetic_energy": "O 72%, Fe 25%"}, {"frequency_cm-1": 273, "symmetry": "A2 (∥ c)", "relative_intensity": 7, "raman_active": false, "kinetic_energy": "O 64%, Fe 21%", "motion": "shifts BO₃ groups"}, {"frequency_cm-1": 312, "symmetry": "E (⊥ c)", "relative_intensity": 5, "raman_active": true, "kinetic_energy": "O 88%"}, {"frequency_cm-1": 315, "symmetry": "A1", "relative_intensity": null, "raman_active": true, "kinetic_energy": "O 70%, Fe 29%"}, {"frequency_cm-1": 340, "symmetry": "E (⊥ c)", "relative_intensity": 5, "raman_active": true, "kinetic_energy": "O 78%", "motion": "turns BO₃ groups"}, {"frequency_cm-1": 372, "symmetry": "A2 (∥ c)", "relative_intensity": 4, "raman_active": false, "kinetic_energy": "O 70%, B 16%", "motion": "stretches Fe–O"}, {"frequency_cm-1": 392, "symmetry": "E (⊥ c)", "relative_intensity": 15, "raman_active": true, "kinetic_energy": "O 69%, Fe 22%", "motion": "stretches Fe–O"}, {"frequency_cm-1": 397, "symmetry": "E (⊥ c)", "relative_intensity": 6, "raman_active": true, "kinetic_energy": "O 75%", "motion": "stretches Fe–O"}, {"frequency_cm-1": 402, "symmetry": "A2 (∥ c)", "relative_intensity": 3, "raman_active": false, "kinetic_energy": "O 71%", "motion": "shifts BO₃ groups"}, {"frequency_cm-1": 445, "symmetry": "E (⊥ c)", "relative_intensity": 0, "raman_active": true, "kinetic_energy": "O 77%, Fe 16%", "motion": "stretches Fe–O"}, {"frequency_cm-1": 475, "symmetry": "A1", "relative_intensity": null, "raman_active": true, "kinetic_energy": "O 82%", "motion": "turns BO₃ groups"}, {"frequency_cm-1": 578, "symmetry": "E (⊥ c)", "relative_intensity": 0, "raman_active": true, "kinetic_energy": "O 88%", "motion": "bends BO₃ groups"}, {"frequency_cm-1": 625, "symmetry": "A2 (∥ c)", "relative_intensity": 0, "raman_active": false, "kinetic_energy": "O 89%", "motion": "bends BO₃ groups"}, {"frequency_cm-1": 632, "symmetry": "A1", "relative_intensity": null, "raman_active": true, "kinetic_energy": "O 92%", "motion": "bends BO₃ groups"}, {"frequency_cm-1": 633, "symmetry": "E (⊥ c)", "relative_intensity": 0, "raman_active": true, "kinetic_energy": "O 85%", "motion": "bends BO₃ groups"}, {"frequency_cm-1": 670, "symmetry": "E (⊥ c)", "relative_intensity": 2, "raman_active": true, "kinetic_energy": "O 83%, B 16%", "motion": "bends BO₃ groups"}, {"frequency_cm-1": 681, "symmetry": "A2 (∥ c)", "relative_intensity": 13, "raman_active": false, "kinetic_energy": "B 76%, O 24%", "motion": "bends BO₃ groups"}, {"frequency_cm-1": 730, "symmetry": "E (⊥ c)", "relative_intensity": 0, "raman_active": true, "kinetic_energy": "B 62%, O 37%", "motion": "bends BO₃ groups"}, {"frequency_cm-1": 733, "symmetry": "A2 (∥ c)", "relative_intensity": 2, "raman_active": false, "kinetic_energy": "B 70%, O 29%", "motion": "bends BO₃ groups"}, {"frequency_cm-1": 961, "symmetry": "A1", "relative_intensity": null, "raman_active": true, "kinetic_energy": "O 100%", "motion": "stretches B–O symmetrically"}, {"frequency_cm-1": 966, "symmetry": "E (⊥ c)", "relative_intensity": 0, "raman_active": true, "kinetic_energy": "O 99%", "motion": "stretches B–O symmetrically"}, {"frequency_cm-1": 990, "symmetry": "A1", "relative_intensity": null, "raman_active": true, "kinetic_energy": "O 97%", "motion": "stretches B–O symmetrically"}, {"frequency_cm-1": 1234, "symmetry": "E (⊥ c)", "relative_intensity": 100, "raman_active": true, "kinetic_energy": "B 75%, O 25%", "motion": "stretches B–O antisymmetrically"}, {"frequency_cm-1": 1254, "symmetry": "E (⊥ c)", "relative_intensity": 6, "raman_active": true, "kinetic_energy": "B 72%, O 28%", "motion": "stretches B–O antisymmetrically"}, {"frequency_cm-1": 1266, "symmetry": "A1", "relative_intensity": null, "raman_active": true, "kinetic_energy": "B 72%, O 28%", "motion": "stretches B–O antisymmetrically"}, {"frequency_cm-1": 1268, "symmetry": "A2 (∥ c)", "relative_intensity": 1, "raman_active": false, "kinetic_energy": "B 74%, O 26%", "motion": "stretches B–O antisymmetrically"}, {"frequency_cm-1": 1290, "symmetry": "E (⊥ c)", "relative_intensity": 29, "raman_active": true, "kinetic_energy": "B 72%, O 28%", "motion": "stretches B–O antisymmetrically"}]}, "ground_state": {"method": "r²SCAN+U", "program": "our DFT code", "energy_above_hull_meV_per_atom": 23, "magnetic_order_without_4f_moments": "antiferromagnetic"}, "notes_on_the_results": {"notes": ["The Born charges, as means over directions and each element's atoms, are 3.90 for Er, 3.80 for Fe, 2.50 for B and −2.11 for O. A line's dipole needn't follow from the mean Born charges, since their principal values run from 0.72 to 3.60 for B and from −3.22 to −1.09 for O."]}, "run_times": {"this_property": ["Our DFT code, r²SCAN+U finite-difference Γ-point phonons with their ground state (40 atoms, 50 k-points, spin-polarised): 36 min on 16 vCPUs (AMD EPYC).", "Our DFT code, r²SCAN+U single point with Berry-phase polarisation, 25 runs (40 atoms, 4×4×4 k-mesh, spin-polarised): 16 to 64 s each on 16 vCPUs (AMD EPYC), summing to 23 min.", "Our DFT code, HSE06 single point (40 atoms, 3×3×3 k-mesh, spin-polarised): 6.0 min on 16 vCPUs (AMD EPYC).", "Our DFT code, HSE06 DFPT permittivity and Born charges with their ground state (40 atoms, 3×3×3 k-mesh, spin-polarised): 26 min on 32 vCPUs (AMD EPYC).", "Together these used 31 vCPU-hours."]}}